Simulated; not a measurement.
{"series": "ZrO2 with n Pb on cation sites and n anion vacancies, in a cell of 32 formula units, stress-free", "what_changes": "the number n", "about": "These values are gathered from the members' own records, and the series may have further members that aren't given here. A pair of members is compared in the methods that have both. The methods disagree on it if two put it in opposite orders, each by more than any stated margin, and it's otherwise too close to tell if one is within that margin. Signs are counted likewise. A percentage is null where the mean size is within the margin. Agreement between methods doesn't show that they're right.", "quantities": [{"quantity": "the monoclinic (P2₁/c) phase's energy over the polar phase's, in meV per formula unit", "methods_and_checks": ["DFT, from structures that the learned potential PET-MAD proposed. Each semilocal functional has its own relaxations, and any other method is a single point on those of r²SCAN+rVV10. The nearest checks against measurements follow, for r²SCAN+rVV10. The tetragonal phase's energy over the monoclinic's at 0 K, against the heats of that change in hot HfO2 and ZrO2: 28% too high on 2 values (mark 30%); the change is 98% off. This missed our marks. Whether the dopants with which one lab found a high remanent polarisation (Y, La, Sr, Ba, Nd, Sm and Er) favour polar over monoclinic HfO2, at 6.25%, more than those with a low one (Al, Ga, In, Mg, Co and Ni): 42 of 42 pairs go the right way. This met our marks. The order within either group wasn't tested. Which way HfO2's phases move with more Y, Sr, Ba, Mg or Ce, against experiment: 5 of 6 go the right way. This met our marks. The wrong one is Mg's."], "members": [{"member": "n = 0 (Zr32O64)", "r²SCAN+rVV10": -34.2, "r²SCAN": -50.4, "PBEsol": -52.7, "LDA": -39.5, "HSE06": -62.7, "RPA@r²SCAN": -39.3}, {"member": "n = 1 (Zr31PbO63)", "r²SCAN+rVV10": -20.7, "r²SCAN": -35.1, "PBEsol": -38.0, "LDA": -25.8, "HSE06": -45.2}, {"member": "n = 2 (Zr30Pb2O62)", "r²SCAN+rVV10": 0.0, "r²SCAN": -14.9, "PBEsol": -17.6, "LDA": -5.6, "HSE06": -27.7}, {"member": "n = 3 (Zr29Pb3O61)", "r²SCAN": -9.3, "PBEsol": -13.8, "LDA": -5.4, "HSE06": -14.9}]}, {"quantity": "the tetragonal (P4₂/nmc) phase's energy over the polar phase's, in meV per formula unit", "methods_and_checks": ["DFT, from structures that the learned potential PET-MAD proposed. Each semilocal functional has its own relaxations, and any other method is a single point on those of r²SCAN+rVV10. The nearest checks against measurements follow, for r²SCAN+rVV10. The tetragonal phase's energy over the monoclinic's at 0 K, against the heats of that change in hot HfO2 and ZrO2: 28% too high on 2 values (mark 30%); the change is 98% off. This missed our marks. Whether the dopants with which one lab found a high remanent polarisation (Y, La, Sr, Ba, Nd, Sm and Er) favour polar over monoclinic HfO2, at 6.25%, more than those with a low one (Al, Ga, In, Mg, Co and Ni): 42 of 42 pairs go the right way. This met our marks. The order within either group wasn't tested. Which way HfO2's phases move with more Y, Sr, Ba, Mg or Ce, against experiment: 5 of 6 go the right way. This met our marks. The wrong one is Mg's."], "members": [{"member": "n = 0 (Zr32O64)", "r²SCAN+rVV10": 26.8, "r²SCAN": 30.4, "PBEsol": 26.0, "LDA": 10.1, "HSE06": 31.7, "RPA@r²SCAN": 24.3}, {"member": "n = 1 (Zr31PbO63)", "r²SCAN+rVV10": 26.1, "r²SCAN": 29.3, "PBEsol": 25.0, "LDA": 10.7, "HSE06": 30.0}, {"member": "n = 2 (Zr30Pb2O62)", "r²SCAN": 15.2, "PBEsol": 9.0, "LDA": -4.3, "HSE06": 11.8}, {"member": "n = 3 (Zr29Pb3O61)", "note": "Its own record lists a doubt. The cell that is listed as tetragonal is so only on average. It has distorted with the cell's own period, and only 39% of the Hf and Zr that could have eight bonds keep them. An undistorted tetragonal phase would lie higher.", "r²SCAN": -21.7, "PBEsol": -29.2, "LDA": -42.8, "HSE06": -25.2}]}, {"quantity": "the polar phase's gap, in eV", "methods_and_checks": ["DFT, from structures that the learned potential PET-MAD proposed. Each semilocal functional has its own relaxations, and any other method is a single point on those of r²SCAN+rVV10. The gap counts a defect's level. The nearest checks against measurements follow. The HSE06 gap, against a film of Hf0.5Zr0.5O2: 6% too high on 1 value (mark 10%). This met our marks."], "members": [{"member": "n = 0 (Zr32O64)", "r²SCAN+rVV10": 4.4, "r²SCAN": 4.4, "PBEsol": 3.87, "LDA": 3.9, "HSE06": 5.52, "G₀W₀@r²SCAN": 5.76}, {"member": "n = 1 (Zr31PbO63)", "r²SCAN+rVV10": 3.41, "r²SCAN": 3.44, "PBEsol": 2.97, "LDA": 2.95, "HSE06": 4.17}, {"member": "n = 2 (Zr30Pb2O62)", "r²SCAN+rVV10": 3.19, "r²SCAN": 3.22, "PBEsol": 2.76, "LDA": 2.73, "HSE06": 3.93}, {"member": "n = 3 (Zr29Pb3O61)", "r²SCAN+rVV10": 3.19, "r²SCAN": 3.24, "PBEsol": 2.76, "LDA": 2.71, "HSE06": 3.95}], "agreement": {"margin": 0.03, "all methods": {"on_each_member's_sign": {"agree": 4, "disagree": 0}, "on_each_pair's_order": {"agree": 5, "disagree": 0, "too_close_to_tell": 1}}, "r²SCAN against r²SCAN+rVV10": {"on_each_member's_sign": {"agree": 4, "disagree": 0}, "on_each_pair's_order": {"agree": 5, "disagree": 0, "too_close_to_tell": 1}, "mean_difference": 0.0275, "mean_absolute_difference_as_percent_of_the_mean_size": 0.8, "mean_absolute_difference_in_changes_between_members_as_percent_of_their_mean_size": 3.9}, "PBEsol against r²SCAN+rVV10": {"on_each_member's_sign": {"agree": 4, "disagree": 0}, "on_each_pair's_order": {"agree": 5, "disagree": 0, "too_close_to_tell": 1}, "mean_difference": -0.458, "mean_absolute_difference_as_percent_of_the_mean_size": 12.9, "mean_absolute_difference_in_changes_between_members_as_percent_of_their_mean_size": 8.1}, "LDA against r²SCAN+rVV10": {"on_each_member's_sign": {"agree": 4, "disagree": 0}, "on_each_pair's_order": {"agree": 5, "disagree": 0, "too_close_to_tell": 1}, "mean_difference": -0.475, "mean_absolute_difference_as_percent_of_the_mean_size": 13.4, "mean_absolute_difference_in_changes_between_members_as_percent_of_their_mean_size": 3.6}, "HSE06 against r²SCAN+rVV10": {"on_each_member's_sign": {"agree": 4, "disagree": 0}, "on_each_pair's_order": {"agree": 5, "disagree": 0, "too_close_to_tell": 1}, "mean_difference": 0.845, "mean_absolute_difference_as_percent_of_the_mean_size": 23.8, "mean_absolute_difference_in_changes_between_members_as_percent_of_their_mean_size": 29.6}}}, {"quantity": "the barrier to uniform reversal by the tetragonal structure, in meV per formula unit", "methods_and_checks": ["DFT, from structures that the learned potential PET-MAD proposed. Each semilocal functional has its own relaxations, and any other method is a single point on those of r²SCAN+rVV10. A barrier is its top over the starting state, so it leaves out the larger climb from any lower structure on the way. Barriers have no measured values. The nearest checks against measurements follow, for r²SCAN+rVV10. The steepest slope of a uniform reversal's energy against its polarisation, on the route where it's least, against the coercive fields along c of (111) HfO2 films with Ce, Y or Zr: 7.7 times as large on 5 values (mark 50%). This missed our marks. Films switch by nuclei and moving walls."], "members": [{"member": "n = 0 (Zr32O64)", "r²SCAN+rVV10": 42.2, "r²SCAN": 40.8, "PBEsol": 41.5, "LDA": 39.0, "HSE06": 41.1, "RPA@r²SCAN": 45.6}, {"member": "n = 1 (Zr31PbO63)", "r²SCAN+rVV10": 46.2, "r²SCAN": 44.0, "PBEsol": 43.8, "LDA": 42.1, "HSE06": 43.0}, {"member": "n = 2 (Zr30Pb2O62)", "note": "No value, as the reversed state relaxed to a structure nearer to the tetragonal phase."}, {"member": "n = 3 (Zr29Pb3O61)", "note": "No value, as the reversed state relaxed to a structure nearer to the tetragonal phase."}], "agreement": {"margin": 2.0, "all methods": {"on_each_member's_sign": {"agree": 2, "disagree": 0}, "on_each_pair's_order": {"agree": 0, "disagree": 0, "too_close_to_tell": 1}}, "r²SCAN against r²SCAN+rVV10": {"on_each_member's_sign": {"agree": 2, "disagree": 0}, "on_each_pair's_order": {"agree": 1, "disagree": 0}, "mean_difference": -1.8, "mean_absolute_difference_as_percent_of_the_mean_size": 4.1, "mean_absolute_difference_in_changes_between_members_as_percent_of_their_mean_size": 20.0}, "PBEsol against r²SCAN+rVV10": {"on_each_member's_sign": {"agree": 2, "disagree": 0}, "on_each_pair's_order": {"agree": 1, "disagree": 0}, "mean_difference": -1.55, "mean_absolute_difference_as_percent_of_the_mean_size": 3.5, "mean_absolute_difference_in_changes_between_members_as_percent_of_their_mean_size": 42.5}, "LDA against r²SCAN+rVV10": {"on_each_member's_sign": {"agree": 2, "disagree": 0}, "on_each_pair's_order": {"agree": 1, "disagree": 0}, "mean_difference": -3.65, "mean_absolute_difference_as_percent_of_the_mean_size": 8.3, "mean_absolute_difference_in_changes_between_members_as_percent_of_their_mean_size": 22.5}, "HSE06 against r²SCAN+rVV10": {"on_each_member's_sign": {"agree": 2, "disagree": 0}, "on_each_pair's_order": {"agree": 0, "disagree": 0, "too_close_to_tell": 1}, "mean_difference": -2.15, "mean_absolute_difference_as_percent_of_the_mean_size": 4.9, "mean_absolute_difference_in_changes_between_members_as_percent_of_their_mean_size": 52.5}}}, {"quantity": "the barrier to uniform reversal across the cation planes, in meV per formula unit", "methods_and_checks": ["DFT, from structures that the learned potential PET-MAD proposed. Each semilocal functional has its own relaxations, and any other method is a single point on those of r²SCAN+rVV10. A barrier is its top over the starting state, so it leaves out the larger climb from any lower structure on the way. Barriers have no measured values. The nearest checks against measurements follow, for r²SCAN+rVV10. The steepest slope of a uniform reversal's energy against its polarisation, on the route where it's least, against the coercive fields along c of (111) HfO2 films with Ce, Y or Zr: 7.7 times as large on 5 values (mark 50%). This missed our marks. Films switch by nuclei and moving walls."], "members": [{"member": "n = 0 (Zr32O64)", "r²SCAN+rVV10": 129.1, "r²SCAN": 142.4, "PBEsol": 134.8, "LDA": 130.7, "HSE06": 163.8, "RPA@r²SCAN": 144.0}, {"member": "n = 1 (Zr31PbO63)", "r²SCAN+rVV10": 123.3, "r²SCAN": 136.0, "PBEsol": 128.5, "LDA": 124.6, "HSE06": 156.1}, {"member": "n = 2 (Zr30Pb2O62)", "r²SCAN+rVV10": 115.1, "r²SCAN": 126.6, "PBEsol": 118.5, "LDA": 115.0, "HSE06": 144.9}, {"member": "n = 3 (Zr29Pb3O61)", "r²SCAN+rVV10": 105.6, "r²SCAN": 114.9, "PBEsol": 107.8, "LDA": 104.4, "HSE06": 133.0}], "agreement": {"margin": 2.0, "all methods": {"on_each_member's_sign": {"agree": 4, "disagree": 0}, "on_each_pair's_order": {"agree": 6, "disagree": 0}}, "r²SCAN against r²SCAN+rVV10": {"on_each_member's_sign": {"agree": 4, "disagree": 0}, "on_each_pair's_order": {"agree": 6, "disagree": 0}, "mean_difference": 11.7, "mean_absolute_difference_as_percent_of_the_mean_size": 9.9, "mean_absolute_difference_in_changes_between_members_as_percent_of_their_mean_size": 16.8}, "PBEsol against r²SCAN+rVV10": {"on_each_member's_sign": {"agree": 4, "disagree": 0}, "on_each_pair's_order": {"agree": 6, "disagree": 0}, "mean_difference": 4.13, "mean_absolute_difference_as_percent_of_the_mean_size": 3.5, "mean_absolute_difference_in_changes_between_members_as_percent_of_their_mean_size": 15.6}, "LDA against r²SCAN+rVV10": {"on_each_member's_sign": {"agree": 4, "disagree": 0}, "on_each_pair's_order": {"agree": 6, "disagree": 0}, "mean_difference": 0.4, "mean_absolute_difference_as_percent_of_the_mean_size": 0.9, "mean_absolute_difference_in_changes_between_members_as_percent_of_their_mean_size": 12.5}, "HSE06 against r²SCAN+rVV10": {"on_each_member's_sign": {"agree": 4, "disagree": 0}, "on_each_pair's_order": {"agree": 6, "disagree": 0}, "mean_difference": 31.2, "mean_absolute_difference_as_percent_of_the_mean_size": 26.4, "mean_absolute_difference_in_changes_between_members_as_percent_of_their_mean_size": 31.6}}}, {"quantity": "the barrier on the lowest free path found, in meV per formula unit", "methods_and_checks": ["DFT, from structures that the learned potential PET-MAD proposed. Each semilocal functional has its own relaxations, and any other method is a single point on those of r²SCAN+rVV10. A barrier is its top over the starting state, so it leaves out the larger climb from any lower structure on the way. On a free path the rows of atoms needn't reverse in step, so its barrier depends on the cell's size. The main method is r²SCAN+rVV10. The other methods have only the saddle that is highest in the main one. Barriers have no measured values. The nearest checks against measurements follow, for r²SCAN+rVV10. The steepest slope of a uniform reversal's energy against its polarisation, on the route where it's least, against the coercive fields along c of (111) HfO2 films with Ce, Y or Zr: 7.7 times as large on 5 values (mark 50%). This missed our marks. Films switch by nuclei and moving walls."], "members": [{"member": "n = 0 (Zr32O64)", "note": "Its rows are in step at its top.", "r²SCAN+rVV10": 42.2, "r²SCAN": 40.8, "PBEsol": 41.6, "LDA": 38.3, "HSE06": 40.9}, {"member": "n = 1 (Zr31PbO63)", "note": "Its own record lists a doubt. The structure found as the free path's top lies no higher than an end of its path in LDA (33.8 meV per formula unit), so it's no top there, and isn't given as a barrier.", "r²SCAN+rVV10": 39.9, "r²SCAN": 38.7, "PBEsol": 37.3, "HSE06": 37.6}, {"member": "n = 2 (Zr30Pb2O62)", "note": "Not every route had a reversed state to search towards.", "r²SCAN+rVV10": 27.0, "r²SCAN": 32.8, "PBEsol": 28.1, "LDA": 25.8, "HSE06": 39.4}, {"member": "n = 3 (Zr29Pb3O61)", "note": "Not every route had a reversed state to search towards.", "r²SCAN+rVV10": 40.6, "r²SCAN": 45.5, "PBEsol": 40.5, "LDA": 38.4}]}, {"quantity": "the polarisation that reverses by the tetragonal structure, in μC/cm²", "methods_and_checks": ["DFT, from structures that the learned potential PET-MAD proposed. Each semilocal functional has its own relaxations, and any other method is a single point on those of r²SCAN+rVV10. The nearest checks against measurements follow, for r²SCAN+rVV10. The polarisation by the tetragonal route, against spontaneous ones inferred from Y-doped HfO2 films: 12% off on 3 values (mark 20%). This met our marks. That polarisation, against √3 times the remanent one of (111) HfO2 films with Ce, Y or Zr: 2.1 times as large on 5 values (mark 20%); the changes are 46% off; 2 of 2 go the right way. This missed our marks. A remanent value counts only the part of a film that is polar and switches."], "members": [{"member": "n = 0 (Zr32O64)", "r²SCAN+rVV10": 53.7, "PBEsol": 54.5, "LDA": 56.4}, {"member": "n = 1 (Zr31PbO63)", "r²SCAN+rVV10": 47.5, "r²SCAN": 45.3, "PBEsol": 48.5, "LDA": 50.3}, {"member": "n = 2 (Zr30Pb2O62)", "note": "No value, as the reversed state relaxed to a structure nearer to the tetragonal phase."}, {"member": "n = 3 (Zr29Pb3O61)", "note": "No value, as the reversed state relaxed to a structure nearer to the tetragonal phase."}]}, {"quantity": "the polarisation that reverses across the cation planes, in μC/cm²", "methods_and_checks": ["DFT, from structures that the learned potential PET-MAD proposed. Each semilocal functional has its own relaxations, and any other method is a single point on those of r²SCAN+rVV10. The nearest checks against measurements follow, for r²SCAN+rVV10. The polarisation by the tetragonal route, against spontaneous ones inferred from Y-doped HfO2 films: 12% off on 3 values (mark 20%). This met our marks. That polarisation, against √3 times the remanent one of (111) HfO2 films with Ce, Y or Zr: 2.1 times as large on 5 values (mark 20%); the changes are 46% off; 2 of 2 go the right way. This missed our marks. A remanent value counts only the part of a film that is polar and switches."], "members": [{"member": "n = 0 (Zr32O64)", "r²SCAN+rVV10": 66.5, "r²SCAN": 67.8, "PBEsol": 66.2, "LDA": 66.1}, {"member": "n = 1 (Zr31PbO63)", "r²SCAN+rVV10": 64.7, "r²SCAN": 66.2, "PBEsol": 64.6, "LDA": 64.5}, {"member": "n = 2 (Zr30Pb2O62)", "r²SCAN+rVV10": 62.9, "r²SCAN": 64.6, "PBEsol": 62.9, "LDA": 62.7}, {"member": "n = 3 (Zr29Pb3O61)", "r²SCAN+rVV10": 61.4, "r²SCAN": 63.6, "PBEsol": 61.8, "LDA": 61.2}], "agreement": {"all methods": {"on_each_member's_sign": {"agree": 4, "disagree": 0}, "on_each_pair's_order": {"agree": 6, "disagree": 0}}, "r²SCAN against r²SCAN+rVV10": {"on_each_member's_sign": {"agree": 4, "disagree": 0}, "on_each_pair's_order": {"agree": 6, "disagree": 0}, "mean_difference": 1.67, "mean_absolute_difference_as_percent_of_the_mean_size": 2.6, "mean_absolute_difference_in_changes_between_members_as_percent_of_their_mean_size": 17.0}, "PBEsol against r²SCAN+rVV10": {"on_each_member's_sign": {"agree": 4, "disagree": 0}, "on_each_pair's_order": {"agree": 6, "disagree": 0}, "mean_difference": 0.0, "mean_absolute_difference_in_changes_between_members_as_percent_of_their_mean_size": 12.9}, "LDA against r²SCAN+rVV10": {"on_each_member's_sign": {"agree": 4, "disagree": 0}, "on_each_pair's_order": {"agree": 6, "disagree": 0}, "mean_difference": -0.25, "mean_absolute_difference_as_percent_of_the_mean_size": 0.4, "mean_absolute_difference_in_changes_between_members_as_percent_of_their_mean_size": 3.5}}}]}